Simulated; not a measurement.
{"formula": "ScNiIn5", "space_group": "P4/mmm", "property": "optical response and colour of a metal", "method": {"name": "r²SCAN", "program": "dft", "known_error": "In our tests on 21 metals, its reflectance near 633 nm missed the measured one by 4 percentage points in the median, but by 19 to 28 in copper, TiN and AuAl₂, and in an earlier test by 38 in VN."}, "notes": ["The spectrum is that of independent particles, without local fields or spin–orbit coupling. The free electrons' damping isn't calculated, but taken as 0.1 eV. The transitions between bands are smeared by 0.1 eV, and their lifetimes, which would smooth peaks and dips, are left out.", "A reflectance is a flat surface's at normal incidence, and the colour is that of its mirror reflection in daylight. They and ε are means over polarisations. The film is free-standing and has that mean ε, and the sunlight is AM1.5G. The sphere is far smaller than the wavelength, and a value for a range is a mean over photon energy. The dip is the lowest clear local minimum from 390 to 750 nm, and its place is only rough.", "The lowest plasmon is taken as the first energy at which ε₁ rises through zero with an ε₂ under 2, or under 5 if that zero is sharp. The strongest peak of energy loss can lie far higher. Over 8 eV ε₁ often grazes zero, so the plasmon can be many eV wide, and another zero could have counted. Its energy hasn't been tested against measurement."], "structure": {"cell": {"a": 4.52, "c": 7.271}, "sites": [["Sc", "1a", 0, 0, 0], ["Ni", "1b", 0, 0, 0.5], ["In", "1c", 0.5, 0.5, 0], ["In", "4i", 0, 0.5, 0.2986]], "relaxed_in": "r²SCAN", "starting_structure": "a calculated one from the Alexandria database"}, "values": {"unscreened_plasma_energy_of_free_electrons_eV": 5.14, "least_unscreened_plasma_energy_over_polarisations_eV": 3.93, "polarisation_of_plasmon_and_onset": "across c", "lowest_plasmon_eV": 12.28, "interband_onset_eV": null, "reflectance_percent": {"450 nm": 60, "550 nm": 63, "633 nm": 62, "650 nm": 62}, "permittivity_at_633_nm": {"ε1": -3.5, "ε2": 30}, "dip_in_reflectance": {"wavelength_nm": 430, "reflectance_percent": 59}, "interband_ε2": {"0.5 eV": 37, "0.75 eV": 35, "1 eV": 34, "1.25 eV": 33, "1.5 eV": 34, "2 eV": 30, "3 eV": 19, "5 eV": 8.0}, "plasmonic_quality_−ε1/ε2_at_633_nm": 0.12, "colour_CIELAB": {"L*": 83, "a*": -1, "b*": 2, "C*": 2}, "sunlight_absorbed_by_an_opaque_piece_percent": 36, "daylight_through_a_10_nm_film_percent": 15, "width_of_hyperbolic_range_eV": 0.0, "absorption_of_a_small_sphere_in_water_um2_per_um3": {"400 to 700 nm": 11, "700 to 1350 nm": 4.3}, "mean_interband_ε2_from_800_to_2500_nm": 34}, "ground_state": {"method": "r²SCAN", "program": "dft", "energy_above_hull_meV_per_atom": 14, "magnetic_order": "none"}, "notes_on_the_results": {"notes": ["The free electrons' plasma energy is 5.14 eV (5.6 across c and 3.9 along c). The plasmon is given for light polarised across c, where the crystal conducts best. That polarisation's ε₁ first rises through zero at 1.41 eV, but with an ε₂ of 26 that is too damped to count as a plasmon. The lowest zero that is sharp, or has little loss, is the plasmon at 12.28 eV.", "For light polarised across c, the ε₂ of the transitions between bands is already over 1 at 0.3 eV, the lowest energy that is looked at, so no onset is given. A clear window, in which it stays under 1 just above the plasmon, is looked for only where the plasmon lies under 5 eV.", "At 633 nm, depending on the polarisation, it reflects 60% across c and 65% along c, a contrast of 5 points.", "The absorption of a small sphere of it in water has no strong, clear peak between 0.5 and 5 eV, but rises to 59 μm² per μm³ by 5 eV. The sphere's plasmon needs ε₁ near −3.5 and a small ε₂.", "From 0.53 eV to 1.41 eV, ε₁ is negative for one polarisation and positive for another, and that is the widest of several such stretches. But to count as hyperbolic it has to be larger in size than ε₂ in both, and no such range is 0.05 eV wide. Within that stretch it comes nearest at 0.99 eV, where ε is −15 + 31i across c and 18 + 50i along c."]}, "run_times": {"this_property": ["r²SCAN single point with independent-particle optics (7 atoms, 384 k-points, 192-point k-mesh for the optics, 102 bands, k·p interpolation between the k-points): 65 s on 4 vCPUs (Intel Xeon)."]}}